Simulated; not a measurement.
{"formula": "NbS2Br2", "space_group": "C2/m", "property": "Bader charges", "method": {"name": "r²SCAN+rVV10, with Bader's analysis of the density", "program": "our DFT code", "known_error": "In our tests on over 100 crystals, our DFT code's and VASP's mean charges of an element differed by 0.01 e in the median, and by about 0.3 e at most, in perchlorates, where our DFT code's match a calculation with all the electrons."}, "notes": ["A Bader charge is not an oxidation state: in a salt it's usually smaller, and in an alloy it also counts how the atoms share the space.", "Our own script averages the atoms' charges, and gives any maximum of the density on a bond between two like atoms of a non-metal or metalloid to those atoms.", "The remaining notes are on the crystal's structure and ground state.", "The gap in r²SCAN+rVV10 is typically 20 to 30% too narrow, by our tests."], "structure": {"cell": {"a": 6.593, "b": 11.357, "c": 6.918, "beta": 110.16}, "sites": [["Nb", "4g", 0, 0.1256, 0], ["S", "4i", 0.1419, 0, 0.3131], ["S", "4i", 0.3261, 0, 0.1338], ["Br", "8j", 0.2302, 0.2036, 0.7635]], "relaxed_in": "r²SCAN+rVV10", "starting_structure": "a calculated one from the Materials Project"}, "values": {"mean_charges_e": {"Nb": 1.76, "S": -0.34, "Br": -0.54}, "mean_basin_volumes_Å3": {"Nb": 12.4, "S": 23.7, "Br": 30.7}}, "ground_state": {"method": "r²SCAN+rVV10", "program": "our DFT code", "energy_above_hull_meV_per_atom": 0, "magnetic_order": "none"}, "run_times": {"this_property": ["Our DFT code, r²SCAN+rVV10 single point with Bader charges (10 atoms, 180 k-points): 9 s on 16 vCPUs (AMD EPYC)."]}}